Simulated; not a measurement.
{"formula": "ScNiSn2", "space_group": "Cmcm", "property": "relaxed structure and formation energy", "method": {"name": "r²SCAN", "program": "dft", "known_error": "On alloys and other crystals with few anions or none in our tests, it missed measured formation enthalpies by 0.05 eV per atom and volumes by 1.5% on average. Its competing phases and elements may have used any of our builds. Put on one zero, their energies agreed within 0.13 meV per atom in nine of ten, but about one magnetic run in fifty ended in another state."}, "notes": ["A learned potential took the relaxation's first steps, and DFT finished it. No distortion of lower symmetry was looked for, except any that an order of spins or orbitals brings, so the crystal may be unstable against one.", "The values with spin–orbit coupling rest on a further run, with no atom moved. All the others leave it out.", "The hull is built from a list of measured and predicted phases of these elements, in the same method. Most of those were relaxed by a learned potential and then loosely by DFT, which in a few left the potential's cell as it was.", "In our tests the cohesive energies of 22 transition metals missed by 0.4 eV per atom on average, and a compound carries its elements' errors in proportion.", "The states at the Fermi level are averaged over about 0.1 eV.", "The formation energy is relative to hcp Sc (ferromagnetic in r²SCAN, unlike the real metal; the moments lower that metal by about 40 meV per Sc atom), ferromagnetic fcc Ni and grey Sn.", "Our list of phases has no other structure of this formula, so none was compared.", "r²SCAN puts grey tin, the reference for Sn, about 0.1 eV per atom too far below white tin, the metal (against the real difference in Mehl et al., arXiv:2010.07168). So a metal's formation energy can be about 0.1 eV too high for each Sn atom, as our fit to measured intermetallics also finds, with a wide scatter. That changes its energy above the hull only where elemental Sn is a competing phase."], "values": {"formation_energy_eV_per_atom": -0.403, "energy_above_hull_meV_per_atom": 82, "cohesive_energy_eV_per_atom": 4.2, "band_gap_eV": 0.0, "states_at_fermi_level_per_eV_per_atom": 0.44, "unenhanced_sommerfeld_coefficient_mJ_per_K2_per_mol_of_atoms": 1.03, "density_g_per_cm3": 7.26, "volume_Å3_per_atom": 19.49, "magnetic_order": "none", "formation_energy_with_spin_orbit_eV_per_atom": -0.402, "band_gap_with_spin_orbit_eV": 0.0, "states_at_fermi_level_with_spin_orbit_per_eV_per_atom": 0.44, "dimensions_of_bonding": 3, "is_polar": false, "nearest_neighbours_Å": {"Ni–Sn": 2.61, "Sc–Ni": 2.81}, "neighbours": {"Sc": "3 Ni (1 at 2.81 and 2 at 3.33 Å) and 10 Sn (4 at 2.97, 4 at 3.38 and 2 at 3.52 Å)", "Ni": "6 Sn (4 at 2.61 and 2 at 2.71 Å) and 3 Sc (1 at 2.81 and 2 at 3.33 Å)", "Sn": "3 Ni (2 at 2.61 and 1 at 2.71 Å), 5 Sc (2 at 2.97, 2 at 3.38 and 1 at 3.52 Å) and 4 Sn (1 at 2.98, 1 at 3.04 and 2 at 3.22 Å)"}, "shortest_distances_of_other_pairs_Å": {"Sc–Sc": 3.78}, "lowest_mixture_of_other_formulas": [{"formula": "Sc3Ni4Sn3", "space_group": "P3m1", "share_of_atoms": 0.625, "formation_energy_eV_per_atom": -0.634, "structure_is_from": "our own calculations"}, {"formula": "ScSn2", "space_group": "I4_1/amd", "share_of_atoms": 0.188, "formation_energy_eV_per_atom": -0.473, "structure_is_from": "the Materials Project"}, {"formula": "Sn", "share_of_atoms": 0.188}], "energy_above_that_mixture_meV_per_atom": 82}, "structure": {"cell": {"a": 4.131, "b": 10.841, "c": 6.965}, "sites": [["Sc", "4c", 0, 0.0674, 0.25], ["Ni", "4c", 0, 0.8079, 0.25], ["Sn", "8f", 0, 0.3617, 0.0364]], "relaxed_in": "r²SCAN", "before_relaxation": {"source": "a calculated one from the Alexandria database", "space_group": "Cmcm", "cell": {"a": 4.166, "b": 10.893, "c": 7.038}, "sites": [["Sc", "4c", 0, 0.0665, 0.25], ["Ni", "4c", 0, 0.807, 0.25], ["Sn", "8f", 0, 0.3621, 0.0358]]}}, "notes_on_the_results": {"notes": ["No lower state came from starting with parallel or opposed spins."]}, "run_times": {"relaxation_and_ground_state": ["The learned potential PET-OMat, first guess at the structure, which DFT may not use (8 atoms): 10 s on 4 vCPUs (AMD EPYC).", "r²SCAN single point, 8 runs (8 atoms): from 12 s (240 k-points, light settings) to 46 s (240 k-points, spin-polarised, light settings) on 4 vCPUs (Intel Xeon), summing to 3.4 min.", "r²SCAN single point, 4 runs (16 atoms, spin-polarised, light settings): from 12 s to 23 s (both of those: 150 k-points) on 16 vCPUs, summing to 72 s.", "r²SCAN relaxation (8 atoms, 240 k-points, 4 steps): 7 s on 16 vCPUs (AMD EPYC).", "r²SCAN single point with band energies (8 atoms, 300 k-points, bands at 244 k-points): 10 s on 16 vCPUs (Intel Xeon).", "r²SCAN single point with density of states (8 atoms, 144 k-points, 1,152-point k-mesh for the density of states): 7 s on 16 vCPUs (Intel Xeon).", "r²SCAN+SOC single point with density of states (8 atoms, 144 k-points, 1,152-point k-mesh for the density of states): 38 s on 16 vCPUs (Intel Xeon).", "Together these used 50 vCPU-minutes."]}}